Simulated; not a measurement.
{"formula": "InSnSbSe", "space_group": "R3m", "property": "optical response and colour of a metal", "method": {"name": "r²SCAN+rVV10", "program": "dft", "known_error": "In our tests on 21 metals, its reflectance near 633 nm missed the measured one by 4 percentage points in the median, but by 19 to 28 in copper, TiN and AuAl₂, and in an earlier test by 38 in VN."}, "notes": ["The spectrum is that of independent particles, without local fields or spin–orbit coupling. The free electrons' damping isn't calculated, but taken as 0.1 eV. The transitions between bands are smeared by 0.1 eV, and their lifetimes, which would smooth peaks and dips, are left out.", "A reflectance is a flat surface's at normal incidence, and the colour is that of its mirror reflection in daylight. They and ε are means over polarisations. The film is free-standing and has that mean ε, and the sunlight is AM1.5G. The sphere is far smaller than the wavelength, and a value for a range is a mean over photon energy. The dip is the lowest clear local minimum from 390 to 750 nm, and its place is only rough."], "caution": "Some of these results are doubtful; see the notes after them.", "values": {"unscreened_plasma_energy_of_free_electrons_eV": null, "polarisation_of_plasmon_and_onset": "none, as they are those of the mean ε", "lowest_plasmon_eV": null, "interband_onset_eV": 0.68, "reflectance_percent": {"450 nm": 52, "550 nm": 50, "633 nm": 43, "650 nm": 42}, "permittivity_at_633_nm": {"ε1": 21, "ε2": 8.9}, "dip_in_reflectance": {"wavelength_nm": 410, "reflectance_percent": 45}, "interband_ε2": {"0.5 eV": 0.05, "0.75 eV": 1.5, "1 eV": 3.5, "1.25 eV": 4.9, "1.5 eV": 7.4, "2 eV": 9.9, "3 eV": 14, "5 eV": 9.1}, "colour_CIELAB": {"L*": 75, "a*": -4, "b*": -3, "C*": 5}, "sunlight_absorbed_by_an_opaque_piece_percent": 56, "daylight_through_a_10_nm_film_percent": 20, "width_of_hyperbolic_range_eV": 0.0, "absorption_of_a_small_sphere_in_water_um2_per_um3": {"400 to 700 nm": 8.1, "700 to 1350 nm": 1.6}, "mean_interband_ε2_from_800_to_2500_nm": 3.5}, "structure": {"cell": {"a": 4.888, "c": 18.296}, "sites": [["In", "3a", 0, 0, 0], ["Sn", "3a", 0, 0, 0.4709], ["Sb", "3a", 0, 0, 0.63], ["Se", "3a", 0, 0, 0.1468]], "relaxed_in": "r²SCAN+rVV10", "starting_structure": "a calculated one from the Alexandria database"}, "ground_state": {"method": "r²SCAN+rVV10", "program": "dft", "energy_above_hull_meV_per_atom": 110, "magnetic_order": "none"}, "notes_on_the_results": {"notes": ["In this method it is a semimetal, whose few free carriers depend on how the Fermi level is smeared. Their plasma energy comes out about 0.9 eV (1.1 across c and 0.4 along c), which is too rough to count as a value, and the plasmon gets none either.", "Up to 8 eV, the mean ε₂ of the transitions between bands has a local peak of 24 at 2.4 eV. It first reaches 1 at 0.68 eV.", "At 633 nm, depending on the polarisation, it reflects 47% across c and 37% along c, a contrast of 9 points by the unrounded values.", "The absorption of a small sphere of it in water has no strong, clear peak between 0.5 and 5 eV, but rises to 57 μm² per μm³ by 5 eV. The sphere's plasmon needs ε₁ near −3.5 and a small ε₂.", "From 3.62 eV to 3.89 eV, ε₁ is negative for one polarisation and positive for another, and that is the widest of several such stretches. But to count as hyperbolic it has to be larger in size than ε₂ in both, and no such range is 0.05 eV wide. Within that stretch it comes nearest at 3.75 eV, where ε is −2.0 + 16i across c and 1.8 + 15i along c.", "The remaining notes are on the crystal's structure and ground state.", "Spin–orbit coupling takes the ground state's density of states at the Fermi level from 0.06 to 0.03 per eV per atom."]}, "run_times": {"this_property": ["r²SCAN+rVV10 single point with independent-particle optics (4 atoms, 675 k-points, 65 bands, k·p interpolation between the k-points): 45 s on 4 vCPUs (AMD EPYC)."]}}